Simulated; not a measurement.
{"material": "Hf0.5Zr0.5O2 with Ce on 6.25% of the cation sites, as a (111) film at -1% biaxial strain", "wanted": "its permittivity, stiffness and piezoelectric constants", "series": ["Hf0.5Zr0.5O2 with 2 X on cation sites, in a cell of 32 formula units, as a (111) film at -1% strain: the element X changes", "Hf0.5Zr0.5O2 with 2 Ce on cation sites, in a cell of 32 formula units, as a (111) film: the strain changes", "Fluorite oxides with 2 Ce on cation sites, in a cell of 32 formula units, as a (111) film at -1% strain: the host changes"], "method": "Plane-wave PAW DFT in our DFT code, at 0 K, in a neutral periodic cell of 32 formula units, Hf15Zr15Ce2O64, with a smooth cutoff centred at 570 eV (510 in HSE06). Structures were searched with the learned potential PET-MAD, and relaxed on the forces of r²SCAN+rVV10. The cations are in one fixed quasi-random arrangement. The search for the tetragonal phase leans against forms in which Hf and Zr lose their eighth bond, so such a form can lie lower. The film is a bulk cell with no surfaces, whose plane is held at this strain from the same composition's stress-free polar phase (positive is tensile). It can stretch and shear out of that plane. The other phases are clamped to that plane, each in the lowest of the orientations that fit it best. One that wasn't found may last in an orientation that fits less well. Values in r²SCAN, PBEsol and LDA are each relaxed again in that functional, on its own lattice. Gaps are between the last filled and the first empty level on four k-points that include Γ, after a search for lower electronic states, and HSE06's are on the r²SCAN+rVV10 structures. Optical permittivities and Born charges are by perturbation theory, on k-points that our DFT code refines. The ions' harmonic response, the stiffness and the Berry phases are by finite differences on the k-point (¼, ¼, ¼).", "definitions": "Permittivities are relative and at fixed strain, stiffnesses are at fixed field, and piezoelectric constants are the proper ones. All are those of one domain, with no part from moving walls, hopping defects or a change of phase. Axes 1, 2 and 3 are x, y and z, which lie along or near each cell's a, b and c. In the polar phase a is the long axis, and c points along the polarisation as counted from the fluorite structure. The tetragonal phase has a cell like the fluorite's, and its fourfold axis is that of its largest shift, which is usually a. d33f is along the normal of the film, with the plane across it clamped. A mean is a third of the trace. Stiffnesses are the slopes of the stress in the strained state, and C13 is that of σ3. The effective polar frequency is that at which one vibration with all the Born charges' strength would give the ions' part of the permittivity. The shifts are means along axis 3, for a field or a strain along it, and linearity is tested only there. Coordinations are Hoppe's effective ones.", "known_errors": ["Mean errors of r²SCAN+rVV10 against measurements at room temperature, with marks that were set beforehand: monoclinic and polar fluorites' static permittivity, 17% on 4 values (mark 25%); bulk yttria-stabilised zirconia's static permittivity, 21% on 4 values (mark 20%) and 44% on 1 change with doping, which misses; doped tetragonal and cubic films' static permittivity, 41% on 6 values (mark 25%), which misses; yttria-stabilised zirconia's optical permittivity, 9% on 1 value (mark 10%).", "For HfO2 and its alloys alone, the sizes were off by these amounts: static permittivity −31 to +145% (8 values).", "For ZrO2 and its alloys alone, the sizes were off by these amounts: static permittivity −11 to +27% (6 values); optical permittivity +9% (1 value).", "Laboratories differ by up to about half on these permittivities. Stiffnesses, piezoelectric constants, strained films and uncompensated vacancies weren't checked against measurements.", "Against denser k-meshes, in one or two doped cells, the semilocal permittivities, stiffnesses and e33 moved by 0.2% at most, and the shears' e by under 2%, but the one k-point splits tetragonal HfO2's two equal principal values by up to 6%.", "In 16 polar cells VASP, along our DFT code's patterns of shifts, differed on average by 2.9% in the ions' part of ε33, 3.7% in e33 and 0.6% in C33.", "In 3 doped hafnias, the standard deviation between two or three quasi-random arrangements was 0 to 2% in the monoclinic phase's mean static permittivity, 1 to 5% in the polar one's, 18 to 39% in the tetragonal one's and 7 to 43% in e33.", "In 5 doped zirconias, the standard deviation between two or three quasi-random arrangements was 0 to 1% in the monoclinic phase's mean static permittivity, 1 to 10% in the polar one's, 2 to 7% in the tetragonal one's and 3 to 32% in e33."], "doubts": ["Some of these results are doubtful; see the notes after them."], "phases": {"polar orthorhombic (Pca2₁)": {"mean_static_permittivity": {"r²SCAN+rVV10": 23.5, "r²SCAN": 24.2, "PBEsol": 24.9, "LDA": 23.5}, "static_permittivity_normal_to_the_film": {"r²SCAN+rVV10": 24.3, "r²SCAN": 25.1, "PBEsol": 25.7, "LDA": 24.2}, "static_permittivity_11_22_33": {"r²SCAN+rVV10": [20.5, 25.0, 24.9], "r²SCAN": [21.0, 26.0, 25.6], "PBEsol": [21.7, 27.0, 25.9], "LDA": [20.6, 25.4, 24.5]}, "mean_optical_permittivity": {"r²SCAN+rVV10": 5.04, "r²SCAN": 5.02, "PBEsol": 5.5, "LDA": 5.5}, "e33_C_per_m2": {"r²SCAN+rVV10": -1.72, "r²SCAN": -1.51, "PBEsol": -1.62, "LDA": -1.86}, "e31_C_per_m2": {"r²SCAN+rVV10": -1.36, "r²SCAN": -1.56, "PBEsol": -1.27, "LDA": -1.02}, "e32_C_per_m2": {"r²SCAN+rVV10": -1.66, "r²SCAN": -1.63, "PBEsol": -1.57, "LDA": -1.54}, "e15_C_per_m2": {"r²SCAN+rVV10": -0.15, "r²SCAN": -0.19, "PBEsol": -0.14, "LDA": -0.08}, "e24_C_per_m2": {"r²SCAN+rVV10": 0.71, "r²SCAN": 0.71, "PBEsol": 0.75, "LDA": 0.78}, "d33f_pm_per_V": {"r²SCAN+rVV10": -3.13, "r²SCAN": -3.41, "PBEsol": -3.03, "LDA": -2.64}, "C11_C22_C33_GPa": {"r²SCAN+rVV10": [403, 403, 387], "r²SCAN": [384, 403, 393], "PBEsol": [388, 389, 375], "LDA": [421, 408, 385]}, "C23_C13_C12_GPa": {"r²SCAN+rVV10": [138, 128, 166], "r²SCAN": [138, 121, 156], "PBEsol": [136, 128, 162], "LDA": [145, 144, 181]}, "C44_C55_C66_GPa": {"r²SCAN+rVV10": [91, 94, 131], "r²SCAN": [89, 88, 126], "PBEsol": [84, 87, 124], "LDA": [89, 95, 133]}, "gap_eV": {"r²SCAN+rVV10": 2.42, "r²SCAN": 2.37, "PBEsol": 2.12, "LDA": 2.19, "HSE06": 4.04}, "lattice_constants_A": {"r²SCAN+rVV10": [5.241, 5.054, 5.08], "r²SCAN": [5.256, 5.066, 5.095], "PBEsol": [5.231, 5.049, 5.074], "LDA": [5.186, 5.013, 5.032]}, "what_explains_them_in_r²SCAN+rVV10": {"angles_deg": [89.1, 89.3, 89.3], "volume_per_cation_site_A3": 33.63, "density_g_per_cm3": 8.254, "by_element": {"Ce": {"coordination": 6.7, "bond_A": 2.258, "bader_charge_e": 2.41, "mean_born_charge_e": 5.52, "shift_against_O_pm_per_MV_per_cm": 1.04, "shift_against_O_pm_per_percent_of_strain": -1.84}, "Hf": {"coordination": 6.8, "bond_A": 2.129, "bader_charge_e": 2.73, "mean_born_charge_e": 5.28, "shift_against_O_pm_per_MV_per_cm": 0.77, "shift_against_O_pm_per_percent_of_strain": -1.15}, "Zr": {"coordination": 6.8, "bond_A": 2.141, "bader_charge_e": 2.69, "mean_born_charge_e": 5.37, "shift_against_O_pm_per_MV_per_cm": 0.81, "shift_against_O_pm_per_percent_of_strain": -1.21}, "O": {"coordination": 3.4, "bond_A": 2.139, "bader_charge_e": -1.35, "mean_born_charge_e": -2.67}}, "mean_stress_in_the_plane_GPa": -3.7, "anions'_mean_polar_shift_A": 0.284, "effective_polar_frequency_per_cm": 308, "ions'_part_of_the_permittivity_33": {"linear": 20.0, "between fields of ±1 MV/cm": 20.0}, "with_the_ions_clamped": {"e33_C_per_m2": 0.65, "C33_GPa": 441}, "ions'_part_of_e33_C_per_m2": {"linear": -2.37, "between strains of ±0.5%": -2.37}}}, "tetragonal (P4₂/nmc)": {"orientation": "It has its fourfold axis at about 55° to the film's normal.", "mean_static_permittivity": {"r²SCAN+rVV10": 77.6, "r²SCAN": 989.2, "PBEsol": 75.4, "LDA": 46.3}, "static_permittivity_normal_to_the_film": {"r²SCAN+rVV10": 120.0, "r²SCAN": 2042.9, "PBEsol": 112.1, "LDA": 57.9}, "static_permittivity's_principal_values": {"r²SCAN+rVV10": [19.0, 49.8, 164.0], "r²SCAN": [19.0, 58.8, 2889.9], "PBEsol": [20.5, 53.0, 152.6], "LDA": [21.2, 42.3, 75.4]}, "mean_optical_permittivity": {"r²SCAN+rVV10": 5.07, "r²SCAN": 5.04, "PBEsol": 5.56, "LDA": 5.58}, "gap_eV": {"r²SCAN+rVV10": 2.76, "r²SCAN": 2.69, "PBEsol": 2.46, "LDA": 2.54, "HSE06": 4.27}, "lattice_constants_A": {"r²SCAN+rVV10": [5.209, 5.074, 5.081], "r²SCAN": [5.241, 5.088, 5.095], "PBEsol": [5.192, 5.067, 5.073], "LDA": [5.125, 5.026, 5.034]}, "share_of_Hf_and_Zr_with_eight_bonds_of_those_that_vacancies_allow": {"r²SCAN+rVV10": 1.0, "r²SCAN": 1.0, "PBEsol": 1.0, "LDA": 1.0}, "what_explains_them_in_r²SCAN+rVV10": {"angles_deg": [88.9, 89.6, 89.5], "volume_per_cation_site_A3": 33.57, "density_g_per_cm3": 8.27, "by_element": {"Ce": {"coordination": 7.6, "bond_A": 2.291, "bader_charge_e": 2.42, "mean_born_charge_e": 5.38, "shift_against_O_pm_per_MV_per_cm": 3.09}, "Hf": {"coordination": 6.6, "bond_A": 2.138, "bader_charge_e": 2.74, "mean_born_charge_e": 5.35, "shift_against_O_pm_per_MV_per_cm": 4.62}, "Zr": {"coordination": 6.7, "bond_A": 2.156, "bader_charge_e": 2.7, "mean_born_charge_e": 5.44, "shift_against_O_pm_per_MV_per_cm": 4.02}, "O": {"coordination": 3.3, "bond_A": 2.154, "bader_charge_e": -1.35, "mean_born_charge_e": -2.7}}, "mean_stress_in_the_plane_GPa": -1.5, "anions'_mean_tetragonal_shift_along_a_b_c_A": [0.25, 0.0, 0.04], "effective_polar_frequency_per_cm": 155, "ions'_part_of_the_permittivity_33": {"linear": 98.8, "between fields of ±1 MV/cm": 103.1}}}, "monoclinic (P2₁/c)": {"orientation": "It has its long axis (when stress-free) at about 55° to the film's normal, its twofold axis at about 55° to the film's normal and the normal within its acute angle.", "mean_static_permittivity": {"r²SCAN+rVV10": 28.0, "r²SCAN": 26.9, "PBEsol": 27.3}, "static_permittivity_normal_to_the_film": {"r²SCAN+rVV10": 25.2, "r²SCAN": 24.6, "PBEsol": 25.4}, "static_permittivity's_principal_values": {"r²SCAN+rVV10": [17.3, 24.7, 42.0], "r²SCAN": [17.3, 24.9, 38.5], "PBEsol": [18.2, 25.0, 38.6]}, "mean_optical_permittivity": {"r²SCAN+rVV10": 4.86, "r²SCAN": 4.82, "PBEsol": 5.28}, "gap_eV": {"r²SCAN+rVV10": 2.53, "r²SCAN": 2.53, "PBEsol": 2.27, "HSE06": 4.14}, "lattice_constants_A": {"r²SCAN+rVV10": [5.076, 5.186, 5.38], "r²SCAN": [5.088, 5.202, 5.406], "PBEsol": [5.071, 5.182, 5.377]}, "no_value": {"LDA": "It relaxed to a structure nearer to the polar phase. It ended 0.38 Å rms from the pure polar phase, with 8 atoms over 0.7 Å from its sites, and 48% of the way to the monoclinic phase."}, "what_explains_them_in_r²SCAN+rVV10": {"angles_deg": [84.6, 87.8, 89.7], "volume_per_cation_site_A3": 35.22, "density_g_per_cm3": 7.881, "by_element": {"Ce": {"coordination": 6.4, "bond_A": 2.257, "bader_charge_e": 2.42, "mean_born_charge_e": 5.42, "shift_against_O_pm_per_MV_per_cm": 0.66}, "Hf": {"coordination": 6.3, "bond_A": 2.114, "bader_charge_e": 2.73, "mean_born_charge_e": 5.27, "shift_against_O_pm_per_MV_per_cm": 0.51}, "Zr": {"coordination": 6.3, "bond_A": 2.131, "bader_charge_e": 2.69, "mean_born_charge_e": 5.32, "shift_against_O_pm_per_MV_per_cm": 0.51}, "O": {"coordination": 3.2, "bond_A": 2.131, "bader_charge_e": -1.35, "mean_born_charge_e": -2.65}}, "mean_stress_in_the_plane_GPa": 0.0, "effective_polar_frequency_per_cm": 270, "ions'_part_of_the_permittivity_33": {"linear": 13.2, "between fields of ±1 MV/cm": 13.2}}}}, "changes": {"from": "Hf0.5Zr0.5O2 with Ce on 6.25% of the cation sites, as a (111) film at 0% biaxial strain", "the polar phase's static permittivity normal to the film": {"r²SCAN+rVV10": 0.0, "r²SCAN": 0.0, "PBEsol": 0.0, "LDA": 0.0, "methods_agree_on_the_sign": "too close to tell"}, "the polar phase's e33, in C/m²": {"r²SCAN+rVV10": -0.16, "r²SCAN": -0.12, "PBEsol": -0.16, "LDA": -0.21, "methods_agree_on_the_sign": "yes"}, "the polar phase's d33 with its plane clamped, in pm/V": {"r²SCAN+rVV10": -0.49, "r²SCAN": -0.5, "PBEsol": -0.54, "LDA": -0.52, "methods_agree_on_the_sign": "yes"}, "the tetragonal phase's static permittivity normal to the film, with its fourfold axis at about 55° to the film's normal": {"r²SCAN+rVV10": 54.0, "r²SCAN": 1954.4, "PBEsol": 46.2, "LDA": 11.4, "methods_agree_on_the_sign": "yes"}, "the monoclinic phase's static permittivity normal to the film, with its long axis (when stress-free) at about 55° to the film's normal, its twofold axis at about 55° to the film's normal and the normal within its acute angle": {"r²SCAN+rVV10": -2.2, "r²SCAN": -0.2, "PBEsol": -1.7, "methods_agree_on_the_sign": "too close to tell", "note": "In at least one method the other case's monoclinic cell is far from its pure phase."}}, "r²SCAN+rVV10_structure_of_the_polar_phase": {"cell_A": [[10.481, 0.076, 0.079], [0.046, 10.108, 0.079], [0.046, 0.076, 10.16]], "fractional_positions": {"Ce": "0.9905 0.0002 0.9937; 0.7587 0.4964 0.7447", "Hf": "0.9848 0.9903 0.5000; 0.0176 0.7580 0.2499; 0.9868 0.4908 0.4959; 0.0165 0.2610 0.7483; 0.7335 0.7600 0.4976; 0.7328 0.2548 0.4968; 0.5145 0.7598 0.7531; 0.5158 0.7581 0.2503; 0.4842 0.4926 0.0015; 0.4841 0.4899 0.5001; 0.5137 0.2551 0.7509; 0.2663 0.9892 0.2510; 0.2362 0.7556 0.0003; 0.2339 0.7578 0.4996; 0.2353 0.2625 0.0025", "Zr": "0.0170 0.7562 0.7480; 0.9865 0.4908 0.0024; 0.0162 0.2599 0.2550; 0.7616 0.9902 0.7457; 0.7663 0.9890 0.2526; 0.7341 0.7618 0.0049; 0.7655 0.4916 0.2498; 0.7324 0.2608 0.0006; 0.4835 0.9931 0.0019; 0.4837 0.9898 0.5004; 0.5152 0.2578 0.2509; 0.2651 0.9889 0.7504; 0.2664 0.4899 0.7495; 0.2668 0.4919 0.2519; 0.2346 0.2562 0.5001", "O": "0.8648 0.8539 0.8713; 0.8825 0.8517 0.6222; 0.8700 0.8526 0.3760; 0.8794 0.8494 0.1292; 0.9390 0.5894 0.8207; 0.8235 0.5916 0.5531; 0.9385 0.5854 0.3120; 0.8150 0.5872 0.0649; 0.8741 0.3460 0.8778; 0.8848 0.3505 0.6190; 0.8667 0.3549 0.3758; 0.8831 0.3559 0.1271; 0.9282 0.0891 0.7982; 0.8128 0.0834 0.5587; 0.9357 0.0868 0.3174; 0.8110 0.0924 0.0738; 0.6143 0.8980 0.8752; 0.6308 0.8885 0.6246; 0.6167 0.8915 0.3756; 0.6314 0.8958 0.1275; 0.6804 0.6704 0.8276; 0.5746 0.6492 0.5794; 0.6850 0.6621 0.3194; 0.5655 0.6589 0.0732; 0.6085 0.3871 0.8781; 0.6268 0.3831 0.6193; 0.6171 0.3937 0.3740; 0.6323 0.3957 0.1249; 0.6819 0.1598 0.8186; 0.5659 0.1534 0.5718; 0.6832 0.1596 0.3203; 0.5634 0.1606 0.0701; 0.3684 0.8528 0.8755; 0.3826 0.8505 0.6243; 0.3670 0.8529 0.3745; 0.3845 0.8541 0.1251; 0.4363 0.5878 0.8206; 0.3195 0.5890 0.5680; 0.4359 0.5894 0.3210; 0.3183 0.5892 0.0706; 0.3659 0.3533 0.8743; 0.3831 0.3523 0.6241; 0.3685 0.3551 0.3753; 0.3833 0.3549 0.1239; 0.4289 0.0888 0.8188; 0.3158 0.0872 0.5711; 0.4332 0.0870 0.3187; 0.3128 0.0895 0.0710; 0.1233 0.8842 0.8695; 0.1332 0.8930 0.6222; 0.1172 0.8936 0.3746; 0.1408 0.8871 0.1287; 0.1870 0.6562 0.8214; 0.0697 0.6561 0.5691; 0.1848 0.6597 0.3221; 0.0668 0.6612 0.0690; 0.1191 0.3919 0.8749; 0.1329 0.3922 0.6250; 0.1190 0.3936 0.3755; 0.1358 0.3986 0.1264; 0.1742 0.1512 0.8308; 0.0663 0.1580 0.5686; 0.1854 0.1584 0.3212; 0.0686 0.1728 0.0769"}}, "notes_on_the_results": {"doubts": ["The methods disagree widely on the tetragonal phase's mean static permittivity: from 46.3 to 989.2.", "In every method the monoclinic cell lies 36 to 42% of the way from the pure phase to the tetragonal phase, so its permittivity can be far from an undistorted one's."]}, "run_times": ["one phase's search with PET-MAD, and its r²SCAN+rVV10 relaxations in our DFT code, 6 runs (96 atoms): 213 to 394 s each on 4 vCPUs (AMD EPYC).", "one phase's r²SCAN+rVV10 relaxations in our DFT code as a clamped film, with starts and steps from PET-MAD, 3 runs (96 atoms): 264 to 368 s each on 8 vCPUs (AMD EPYC, Intel Xeon).", "r²SCAN+rVV10 relaxations and responses to fields and strains, for 3 phases, in our DFT code (96 atoms): 3,796 s on 16 vCPUs (AMD EPYC).", "the phases relaxed again in r²SCAN, in our DFT code, with steps from PET-MAD (96 atoms): 215 s on 8 vCPUs (AMD EPYC).", "r²SCAN relaxations and responses to fields and strains, for 3 phases, in our DFT code (96 atoms): 6,097 s on 16 vCPUs (AMD EPYC 9755).", "the phases relaxed again in PBEsol, in our DFT code, with steps from PET-MAD (96 atoms): 463 s on 8 vCPUs (Intel Xeon).", "PBEsol relaxations and responses to fields and strains, for 3 phases, in our DFT code (96 atoms): 2,119 s on 16 vCPUs (Intel Xeon).", "the phases relaxed again in LDA, in our DFT code, with steps from PET-MAD (96 atoms): 378 s on 8 vCPUs (Intel Xeon).", "LDA relaxations and responses to fields and strains, for 2 phases, in our DFT code (96 atoms): 819 s on 16 vCPUs (AMD EPYC 9R45).", "HSE06 single points in our DFT code, with a search for lower electronic states (96 atoms): 939 s on 16 vCPUs (AMD EPYC)."]}